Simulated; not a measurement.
{"material": "amorphous Ge₁₉Sb₁₇Se₆₄", "nominal_atomic_percent": {"Ge": 19.0, "Sb": 17.0, "Se": 64.0}, "how_its_cells_were_made": "A learned potential (a NEP) cooled 6 melts of about 100 atoms (starting temperature 1200 K) at 0.7 K/ps, under 0.3 GPa, and another, PET-MAD, annealed them. VASP, in r²SCAN+rVV10 without spin, then relaxed each glass's atoms and volume at 0 K. The melts were cooled under a load, which was chosen to bring six trial glasses near their measured densities. So fast a quench leaves more disorder than a real glass has, and the composition may really crystallise or unmix.", "cell": "Number 6 of 6. One cell's values scatter about the glass's.", "atoms_in_the_cell": {"Ge": 19, "Sb": 18, "Se": 65}, "structure": {"method": "A learned potential's quench, last relaxed in r²SCAN+rVV10 by our DFT code.", "cubic_cell_side_angstrom": 14.562, "positions_angstrom": {"Ge": [[12.87, 8.45, 3.49], [8.04, 2.92, 13.88], [12.57, 7.27, 6.75], [4.34, 7.33, 9.88], [3.6, 2.02, 3.09], [6.22, 8.01, 7.56], [8.76, 6.13, 12.88], [10.73, 1.29, 4.12], [10.87, 11.6, 8.48], [2.57, 10.98, 9.74], [0.19, 13.84, 14.33], [12.58, 5.89, 10.23], [1.1, 6.88, 4.95], [14.49, 4.56, 7.51], [7.22, 11.81, 13.79], [7.92, 7.7, 0.72], [9.39, 3.93, 10.18], [4.5, 14.21, 9.37], [5.22, 14.17, 1.96]], "Sb": [[1.39, 0.47, 11.38], [8.17, 11.92, 6.33], [12.53, 11.32, 1.86], [0.02, 12.88, 7.78], [3.9, 14.13, 5.96], [6.99, 4.57, 6.21], [1.76, 8.93, 1.91], [7.75, 8.11, 4.22], [13.6, 9.79, 9.98], [3.39, 3.39, 9.92], [10.19, 13.63, 12.88], [8.29, 4.46, 2.69], [8.68, 13.34, 2.75], [3.47, 10.44, 13.82], [1.21, 2.7, 0.39], [8.47, 0.62, 9.63], [12.08, 1.88, 0.7], [14.38, 1.71, 5.41]], "Se": [[2.57, 0.22, 8.2], [13.56, 0.36, 12.6], [8.06, 12.69, 11.7], [8.14, 6.67, 7.17], [2.41, 14.13, 13.6], [11.25, 3.25, 2.79], [14.03, 10.5, 3.86], [9.54, 11.31, 4.19], [11.77, 3.67, 10.37], [6.25, 8.77, 9.8], [9.9, 13.59, 7.6], [4.25, 6.67, 7.59], [9.53, 6.69, 2.22], [6.0, 9.84, 13.35], [2.99, 7.93, 4.05], [5.66, 1.98, 1.9], [9.15, 11.44, 0.47], [11.93, 1.45, 6.14], [11.53, 7.63, 8.88], [0.29, 5.83, 9.48], [2.9, 7.96, 14.32], [6.69, 6.02, 14.14], [2.55, 8.74, 10.62], [3.4, 10.94, 1.82], [0.15, 8.3, 6.59], [0.7, 11.69, 10.99], [8.65, 6.16, 10.5], [4.57, 12.09, 10.47], [14.12, 6.45, 3.2], [7.71, 2.71, 11.36], [9.3, 8.37, 13.46], [11.52, 11.18, 10.71], [10.79, 0.5, 10.71], [9.01, 2.79, 8.11], [6.19, 5.83, 3.93], [9.29, 4.24, 5.07], [1.74, 4.84, 6.0], [6.02, 9.56, 5.8], [4.56, 1.27, 11.13], [11.44, 14.16, 2.65], [4.22, 5.46, 11.36], [12.44, 4.93, 6.43], [9.19, 0.85, 14.54], [14.31, 11.54, 14.51], [0.57, 13.77, 5.36], [13.93, 8.61, 12.29], [0.1, 2.26, 7.97], [2.17, 3.82, 2.55], [6.04, 12.9, 3.73], [10.09, 4.38, 13.74], [1.4, 3.08, 11.54], [2.88, 14.38, 2.5], [9.16, 10.05, 7.86], [14.42, 0.74, 1.72], [2.0, 11.17, 7.44], [5.78, 13.67, 14.27], [6.04, 14.37, 7.58], [6.58, 9.05, 2.09], [12.41, 6.82, 12.39], [11.94, 8.83, 1.35], [11.16, 8.25, 5.14], [8.52, 0.73, 4.66], [13.66, 4.07, 0.14], [12.68, 11.2, 6.99], [3.88, 2.11, 5.43]]}}, "density": {"method": "The volume that VASP's r²SCAN+rVV10 gave after the learned potential's quench.", "known_error": "It was about 4% under the measured density in 32 chalcogenide glasses and films.", "g_per_cm3": 4.68}, "thermal_conductivity": {"method": "Calculated by the harmonic theory of Allen and Feldman, in r²SCAN+rVV10 without spin, by our plane-wave PAW DFT code. That relaxed the cell's atoms again at its volume, to 0.003 eV/Å, and found its force constants by perturbation theory, at 300 eV and Γ. They were interpolated to 4×4×4 wavevectors, with the long-ranged forces of the Born charges. A mode's diffusivity sums its couplings to the others by the heat flux, and we gave that sum's delta function a Gaussian's standard deviation of 0.37 meV, which is four spacings of the lower half of the modes. The modes have Bose–Einstein statistics, and the structure is frozen at every temperature. Anharmonicity, the long free paths of sound waves, any electrons' heat and a film's interfaces are left out.", "known_error": "It usually reads low, and it failed its check on changes. For about 35 chalcogenide glasses and films at room temperature, it gave a median of about 0.75 of the measured value, and 0.6 to 1.15 for eight in ten. Most bulk selenides read about 0.7, as did Ge₂Sb₂Te₅, the best-measured film, while one laboratory's films and two Te-rich glasses mostly read high. It followed the changes among bulk Ge–Ga–Se glasses, but among like tellurides it did worse than assuming none. Other temperatures are unchecked, and many such glasses soften or crystallise below 600 K.", "cautions": ["Some of these results are doubtful; see the notes after them."], "at_300_k_w_per_m_k": 0.147, "along_x_y_and_z_at_300_k_w_per_m_k": [0.139, 0.16, 0.143], "by_temperature_w_per_m_k": {"100 K": 0.133, "150 K": 0.141, "200 K": 0.145, "250 K": 0.146, "300 K": 0.147, "400 K": 0.148, "500 K": 0.149, "600 K": 0.149}, "notes_on_the_results": {"cautions": ["In this cell, some interpolated modes away from Γ are imaginary, and are left out."]}}, "dielectric_response": {"method": "Perturbation theory in r²SCAN+rVV10 by our DFT code, on one shifted k-point, with the ions' part from the harmonic modes at Γ. One soft mode can dominate that part in a cell.", "known_error": "These weren't checked against measurements, and defect levels in a quenched cell's gap can inflate them. In 99 chalcogenide cells the electronic constant was a median 6% above that of a method in VASP, and the static one 9%. In this cell, the program warned that the k-points may be too few for this response.", "electronic_dielectric_constant": 7.9, "static_dielectric_constant": 19.3, "mean_born_charges_e": {"Ge": 2.46, "Sb": 3.0, "Se": -1.55}}, "run_times": ["r²SCAN+rVV10 relaxation, perturbation theory with a field and Allen–Feldman sums in our DFT code (102 atoms): 1,161 s on 16 vCPUs (AMD EPYC)."]}